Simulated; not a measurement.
{"formula": "Cu2CdSiSeS3", "space_group": "Cm", "property": "band gap", "method": {"name": "HSE06, without phonons or spin–orbit coupling, but for the values that name the coupling", "program": "dft", "known_error": "In our tests on 80 compounds of Cu or Ag, HSE06 missed the measured gap by 0.35 eV on average, and was usually too narrow."}, "values": {"band_gap_eV": 2.09, "gap_type": "direct", "valence_top_at": "Γ", "conduction_bottom_at": "Γ", "least_direct_gap_eV": 2.09, "band_gap_with_spin_orbit_eV": 2.09}, "structure": {"cell": {"a": 7.822, "b": 7.806, "c": 6.472, "beta": 126.49}, "sites": [["Cu", "4b", 0, 0.2357, 0], ["Cd", "2a", 0.4908, 0, 0.4784], ["Si", "2a", 0.9814, 0, 0.4807], ["Se", "2a", 0.3444, 0, 0.7538], ["S", "2a", 0.8946, 0, 0.7396], ["S", "4b", 0.3595, 0.2823, 0.2266]], "relaxed_in": "r²SCAN", "starting_structure": "a calculated one from the Open Quantum Materials Database"}, "ground_state": {"method": "r²SCAN", "program": "dft", "energy_above_hull_meV_per_atom": 14, "band_gap_eV": 1.24, "magnetic_order": "none"}, "notes_on_the_results": {"notes": ["Spin–orbit coupling doesn't change the gap in r²SCAN on this structure, and so is taken not to change HSE06's."]}, "run_times": {"this_property": ["HSE06 single point with band energies (8 atoms, 100 k-points, bands at 3 k-points): 63 s on 16 vCPUs (AMD EPYC).", "r²SCAN+SOC single point with band energies (8 atoms, 60 k-points, with a search for the band edges): 2.9 min on 16 vCPUs (AMD EPYC).", "Together these used 63 vCPU-minutes.", "Of these, the runs added for a study of the band edges with spin–orbit coupling used 46 vCPU-minutes."]}}